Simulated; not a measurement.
{"formula": "LaSb", "space_group": "Fm-3m", "property": "relaxed structure and ground state", "method": {"name": "r²SCAN+D3", "program": "dft", "in_general": "The crystal is relaxed with density functional theory in a plane-wave PAW code, using r²SCAN+D3, with spin. That is r²SCAN, a meta-GGA functional, with the D3(BJ) correction for dispersion forces. DFT starts from a learned potential's guess (PET-MAD or PET-OMat) where that lies near the starting structure, and from the starting structure too where the guess goes far. A few collinear magnetic orders are tried wherever a moment survives, and the relaxation keeps the starting symmetry unless such an order lowers it. All this is at 0 K, for perfectly ordered crystals, without zero-point energy, spin–orbit coupling or a Hubbard U. D3 adds an attraction between pairs of atoms, whose strength goes by their elements and their numbers of neighbours. It is used with Becke–Johnson damping and without its three-body term. D4 has one, but its pair terms differ too, since they depend on charges and have other fitted numbers. In the binding between layers, chains or molecules, that difference outweighed the triples in about half of 38 crystals that we compared. For some elements the pairs' strength can change abruptly with the number of neighbours, which put steps of up to 75 meV per atom in the energies of their measured crystals as we scaled the cells. Such steps turned up with Cr, Mn, Fe, Co, Ni, Ge, Mo, Tc, Ru, Pd, In, Sn, W, Re, Tl and Pb, though seldom with some of them."}, "values": {"volume_Å3_per_atom": 34.75, "density_g_per_cm3": 6.23, "formation_energy_eV_per_atom": -1.527, "band_gap_eV": 0.0, "magnetic_order": "none"}, "structure": {"cell": {"a": 6.527}, "sites": [["La", "4a", 0, 0, 0], ["Sb", "4b", 0.5, 0.5, 0.5]], "relaxed_in": "r²SCAN+D3", "starting_structure": "a measured one from the Crystallography Open Database", "before_relaxation": {"space_group": "Fm-3m", "cell": {"a": 6.49}, "sites": [["La", "4a", 0, 0, 0], ["Sb", "4b", 0.5, 0.5, 0.5]]}}, "measured": ["Measured at an unlisted temperature: a = 6.490 Å (Abdusalyamova et al., Journal of the Less-Common Metals 166, 221, 1990; COD 1537613). The relaxed volume is 1.7% larger."], "notes_on_the_results": {"notes": ["Relaxed LaSb: space group Fm-3m, 2 atoms in the primitive cell, 34.75 Å³ per atom, 6.23 g/cm³", "Neighbours: La has 6 Sb at 3.26 Å [octahedron]. Sb has 6 La at 3.26 Å [octahedron].", "Formation energy: −1.527 eV per atom, from double hcp La (space group P6_3/mmc) and rhombohedral Sb (space group R-3m).", "Magnetism: no moments. No lower state came from starting with parallel spins.", "Band gap (r²SCAN+D3): none, as the valence and conduction bands overlap, by at least 0.19 eV. The density of states at the Fermi level, averaged over about 0.1 eV, is 0.07 per eV per atom."]}, "run_times": {"this_calculation": ["r²SCAN+D3 single point, 4 runs (2 atoms): from 1 s (9×9×9 k-mesh, light settings) to 5 s (5×5×5 k-mesh, spin-polarised) on 4 vCPUs (AMD EPYC), summing to 13 s.", "r²SCAN+D3 relaxation, 2 runs (2 atoms): 6 s (15×15×15 k-mesh, 2 steps) and 15 s (11×11×11 k-mesh, 5 steps) on 4 vCPUs.", "r²SCAN+D3 single point with band energies, 3 runs (2 atoms, 9×9×9 k-mesh): from 1 s (bands at 5 k-points) to 4 s (bands at 332 k-points) on 4 vCPUs (AMD EPYC), summing to 7 s.", "s-dftd3, D3 dispersion energies at several volumes (2 atoms): 1 s on 4 vCPUs (Intel Xeon).", "Together these used 2.8 vCPU-minutes."]}}